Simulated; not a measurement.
{"fragment": "CH2CH", "formula": "C2H3", "face": "β-Mo₂N(001)", "about": "Part of a network of reactions for the thermal atomic layer deposition of Mo2N on itself. The slab was cut from the crystal at rev-vdW-DF2's lattice (a = 4.244, c = 7.987 Å), and is 10.3 Å thick, with its lowest 67% of atoms held and Mo and N outermost. In rev-vdW-DF2 it had the lowest surface energy of 12 endings with the film's own formula, of 8 low-index faces that aren't polar, each in its smallest cell. In rev-vdW-DF2's tests of this slab with Cl, CO and an adatom, a finer k-mesh than the energies' moved an energy of adsorption by up to 0.03 eV (1.3%), a wider cell (where the site was the same) by 0.01 eV (0.4%), and more held layers by 0.01 eV (0.6%), where the percentages are of those energies' mean size. In rev-vdW-DF2 3.5% of the bulk crystal's phonon modes are imaginary, down to 125i cm⁻¹, so it may distort, though this slab didn't. By that functional's static energies this ending would take up more N wherever the film is stable, so a lone fragment here binds to a face that would probably be partly covered. Vibrations are taken on a rigid slab, so by the reduced mass the stretch of a bond to one of its N, other than H's, can be a quarter or more too low. The film is taken to be this form of the crystal, though it may grow in another, or be amorphous.", "method": "Plane-wave PAW DFT. rev-vdW-DF2 made the structures and vibrations, from starts that learned potentials proposed, and r²SCAN+rVV10, optB88-vdW and RPBE are single points on those structures. optB88-vdW is close kin to rev-vdW-DF2, so their agreement shows little, and RPBE has no dispersion, so it binds large fragments too weakly. A star marks what is adsorbed. Each fragment is alone in its cell on a clean face, where a film that grows is crowded and rough. Energies are electronic, with no zero-point energy unless they say so. The slab is Mo72N36, with its lowest 72 atoms held, in a cell of 1.08 nm² by 27.5 Å, with a dipole correction. Its k-mesh is 2×2 shifted for structures and 3×3 shifted for energies, which are extrapolated from a Gaussian smearing of 0.2 eV. Each energy had a search for lower electronic states. rev-vdW-DF2's also tested for a magnet, and the other methods have spin only where it found one. Free molecules and solids were relaxed in rev-vdW-DF2 too, in cells and meshes of their own, and each method has one cutoff for them and the slab. Atoms count as bonded within 1.22 times the sum of their covalent radii plus 0.1 Å, and hollows of different stacking aren't told apart. Wavenumbers are with the slab held still, so by the reduced mass the stretch of a bond to one of its atoms is too low, by up to about half where that atom is much the lighter.", "search": "The learned potential PET-MAD relaxed 40 starts, which were made by docking it at random sites. It then tried 16 changes to the lowest. Another learned potential relaxed 96 more starts. DFT relaxed 5 of the proposed structures.", "known_errors": ["Against 9 binding energies of H, O and small molecules on Ru, Rh and Ir, derived from measurements, the mean absolute error was 0.33 eV (29% of the mean size) in rev-vdW-DF2, 0.49 (43%) in r²SCAN+rVV10, 0.33 (29%) in optB88-vdW and 0.29 (25%) in RPBE. In rev-vdW-DF2, all of them were too strong. RPBE's error is mostly that of NH₃ and two alkanes, which it binds too weakly or not at all. In rev-vdW-DF2, 7 differences between them of over 0.2 eV (0.61 on average) were 25% off, and 100% had the right sign. So rev-vdW-DF2 missed our pass mark (0.2 eV and 25%, with differences under 50% off and 85% right in sign). Trends between faces are barely tested. No measured case had a halogen, a precursor or a large ligand, or was on Mo or a compound.", "A random 75 early fragments were searched again, about three times as hard and from another seed. In rev-vdW-DF2 that found a state over 0.1 eV lower (3% of a mean formation energy) in 6 of them, by at most 0.8 eV. The larger ones among them had had about 50 to 65 starts on PET-MAD, where later ones have 112."], "first_starts_that_became_something_else_on_PET-MAD": {"C2H2* + H*": 1}, "formation_energy_eV": {"reaction": "2 CH4(g) → CH2CH* + 2.5 H2(g)", "rev-vdW-DF2": 1.31, "r²SCAN+rVV10": 1.47, "optB88-vdW": 1.37, "RPBE": 2.31, "range": "1.00 eV, 62% of their mean size (0.16 eV without RPBE)", "signs": "agree"}, "in_rev-vdW-DF2": {"bonded": "C to 2 Mo (×2); H to 1 Mo", "bonds_to_the_slab_Å": {"C1–Mo(s)": [2.11, 2.23], "C3–Mo(s)": [2.28, 2.36], "H4–Mo(s)": [2.15]}, "own_bonds_Å": {"C1–H2": 1.11, "C1–C3": 1.46, "C3–H4": 1.14, "C3–H5": 1.12}, "bader_charge_e": -0.91, "bader_charges_e": {"C1": -0.54, "H2": 0.02, "C3": -0.36, "H4": -0.03, "H5": 0.0}, "work_function_eV": {"clean": 4.15, "with_it": 4.09}, "d_band_centre_of_the_bonded_atoms_when_clean_eV": -0.3, "largest_move_of_a_slab_atom_Å": 0.14, "wavenumbers_cm-1": "198 261 287 374 378 420 484 902 977 1052 1114 1349 2504 2731 2848", "poses_and_their_eV_above_it_on_the_structures_mesh": [["C to 2 Mo (×2); H to 1 Mo", 0.0], ["C to 4 Mo; H to 1 Mo; C to 1 Mo", 0.09], ["C to 2 Mo; C to 1 Mo", 0.09], ["C to 2 Mo; C to 1 Mo", 0.11]], "structure_Å": "C1 0.00 0.00 1.24; H2 -0.69 0.31 2.05; C3 1.45 0.04 1.40; H4 1.96 -0.88 1.85; H5 1.92 0.88 1.98; Mo(s) -0.68 -1.31 -0.27; Mo(s) -0.66 1.54 -0.22; Mo(s) 2.22 1.49 -0.28; Mo(s) 2.25 -1.33 -0.24"}, "run_times": ["a search for a fragment's poses with the learned potential PET-MAD (113 atoms): 246 s on 16 vCPUs (AMD EPYC).", "relaxations with a learned potential, and not DFT (113 atoms): 15 s on one shared H100.", "rev-vdW-DF2 relaxation of a slab, 6 runs (108 to 113 atoms): 56 to 211 s each on 16 vCPUs (AMD EPYC, Intel Xeon).", "rev-vdW-DF2 single point on a slab, with a search for lower electronic states, 4 runs (108 to 113 atoms): 31 to 1,487 s each on 16 vCPUs (AMD EPYC, Intel Xeon).", "r²SCAN+rVV10 single point on a slab, with a search for lower electronic states, 2 runs (108 to 113 atoms): 227 to 467 s each on 16 vCPUs (AMD EPYC, Intel Xeon).", "optB88-vdW single point on a slab, with a search for lower electronic states, 2 runs (108 to 113 atoms): 76 to 95 s each on 16 vCPUs (AMD EPYC, Intel Xeon).", "RPBE single point on a slab, with a search for lower electronic states, 2 runs (108 to 113 atoms): 82 to 122 s each on 16 vCPUs (AMD EPYC, Intel Xeon).", "rev-vdW-DF2 force constants of an adsorbate by finite differences in the DFT code (113 atoms): 769 s on 16 vCPUs (AMD EPYC)."]}